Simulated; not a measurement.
{"molecule": "AgCl", "what": "The cross section and rate for the ionisation of silver monochloride by electrons, with its polarisability, in the gas", "formula": "AgCl", "about": "Each species is calculated as one molecule in vacuum, in its lowest form found. Molecules are chosen to fill series, and some have never been made.", "series": ["The ions of MCl, in the gas", "The ions of AgX, in the gas"], "method": {"structure": "The lowest form found of the neutral, a singlet, from starts that the learned potential OrbMol-v2 proposed. It was relaxed in ωB97X-D3(BJ), in PySCF.", "cross_section": "The binary-encounter-Bethe (BEB) model of Kim and Rudd (Phys. Rev. A 50, 3954), a formula with no fitted constant, on the binding and kinetic energies of Hartree–Fock orbitals from PySCF 2.15.1. Those are in def2-TZVP. The level with the largest share (95%) of the orbital that ωB97X-D3(BJ)'s ion lacks is moved to ωB97M-V's vertical ionisation energy, as is any that lies above that, and the others keep Hartree–Fock's energies, which are often too deep. The rates depend strongly on those levels, so they're rougher than the peak. It's the total over all the ions that a collision gives, but leaves out excitation followed by autoionisation. Orbitals of like energies are listed together. Atoms beyond Ne have that basis uncontracted, and SBKJC core potentials, after Huo and Kim (Chem. Phys. Lett. 319, 576). Ionisation from those cores is left out.", "on_G₀W₀'s_levels": "The same sum, on ωB97X-D3(BJ)'s orbitals in that basis, with their binding energies from PySCF's G₀W₀ (density-fitted, by analytic continuation), and with no level moved. Each estimates a band of the photoelectron spectrum, without spin–orbit coupling, though beyond about 20 eV a real band often breaks up into satellites. Levels that DFT puts deeper than 40 eV only keep DFT's energies, and are marked so. A level's make-up is Löwdin's, in the free atoms' orbitals.", "dipole_and_polarisability": "ωB97M-V without its VV10 term, in PySCF, with all electrons in x2c-TZVPPall and diffuse functions. The polarisability is the electronic part alone, from the dipole in small static fields."}, "checks_against_measurements": ["On 1 measured peak cross section of a transition metal's compound, BEB on Hartree–Fock's levels is off by 0.30 Å² (2.0%), but that is too few to judge. BEB on G₀W₀'s levels is off by 9.7%.", "The rates, and the cross sections away from the peak, aren't checked.", "On 23 measured first photoelectron bands of transition metals' compounds (mostly closed shells), G₀W₀ is off by a mean of 0.25 eV (2.6%) and at most 0.7 eV, which passes the limit of 5% that was set beforehand. Their deeper levels aren't checked.", "On 16 measured polarisabilities (of hydrides, halides, three metallocenes and OsO4), ωB97M-V is off by a mean of 0.31 Å³ (3.6%), which passes the limit of 6% that was set beforehand, as do its trends. It had no case like this one, so this counts as unchecked."], "vertical_ionisation_energy_eV": {"ωB97M-V": 9.95, "PBE0-D3(BJ)": 9.94, "r²SCAN-D4": 9.96, "B2GP-PLYP-D3(BJ)": 9.96, "CCSD(T)": 10.0}, "Hartree–Fock_orbitals_[binding_eV,kinetic_eV,electrons]": [[10.3, 26.1, 4, "moved to the ionisation energy"], [10.6, 31.9, 2], [15.3, 91.5, 8], [15.6, 81.8, 2], [26.8, 15.2, 2], [75.7, 75.6, 6], [117.3, 50.5, 2]], "BEB_cross_section_Å²": {"10 eV": 0.0144, "12 eV": 0.791, "15 eV": 1.98, "20 eV": 4.01, "30 eV": 6.55, "50 eV": 8.49, "70 eV": 8.85, "100 eV": 8.6, "200 eV": 6.95, "500 eV": 4.2, "1000 eV": 2.59}, "its_peak": {"eV": 71, "Å²": 8.85}, "BEB_rate_coefficient_for_Maxwellian_electrons_m³_per_s": {"kT = 2 eV": {"value": 3.5e-16, "with_the_methods'_highest_and_lowest_ionisation_energies": [3.4e-16, 3.5e-16]}, "kT = 3 eV": {"value": 2.6e-15, "with_the_methods'_highest_and_lowest_ionisation_energies": [2.5e-15, 2.6e-15]}, "kT = 5 eV": {"value": 1.5e-14, "with_the_methods'_highest_and_lowest_ionisation_energies": [1.5e-14, 1.5e-14]}, "kT = 10 eV": {"value": 6.9e-14, "with_the_methods'_highest_and_lowest_ionisation_energies": [6.9e-14, 6.9e-14]}}, "on_G₀W₀'s_levels": {"G₀W₀_levels_[binding_eV,kinetic_eV,electrons,make-up]": [[10.0, 29.1, 4, "93% Cl 3p"], [10.4, 37.0, 2, "67% Cl 3p"], [13.5, 89.0, 8, "97% Ag 4d"], [13.9, 74.7, 2, "78% Ag 4d, 20% Cl 3p"], [22.9, 15.4, 2, "94% Cl 3s"], [66.1, 76.1, 6, "100% Ag 4p", "DFT's"], [103.8, 51.5, 2, "100% Ag 4s", "DFT's"]], "BEB_cross_section_Å²": {"10 eV": 0.00561, "12 eV": 0.759, "15 eV": 2.12, "20 eV": 4.34, "30 eV": 7.13, "50 eV": 9.23, "70 eV": 9.63, "100 eV": 9.39, "200 eV": 7.61, "500 eV": 4.6, "1000 eV": 2.82}, "its_peak": {"eV": 74, "Å²": 9.63}, "BEB_rate_coefficient_for_Maxwellian_electrons_m³_per_s": {"kT = 2 eV": 3.6e-16, "kT = 3 eV": 2.7e-15, "kT = 5 eV": 1.6e-14, "kT = 10 eV": 7.5e-14}, "agreement": "Its first level, at 9.98 eV, is within 1% of ωB97M-V's vertical ionisation energy without its spin–orbit shift. Its peak is 9% above that on Hartree–Fock's levels, and its rate at kT = 3 eV is 4% above theirs."}, "in_ωB97M-V": {"dipole_moment_D": 6.08, "mean_polarisability_Å³": 6.02}, "atoms_in_ωB97X-D3(BJ)_Å": "Ag 0.000 0.000 0.000; Cl 0.054 0.847 2.129", "run_times": ["ωB97X-D3(BJ) relaxations of a neutral species, with its vibrations, and its single points in four functionals and with spin–orbit coupling, and its ions at that structure, its Hartree–Fock orbitals and its dipole in small fields, in PySCF (2 atoms): 166 s on 4 vCPUs (AMD EPYC).", "ωB97X-D3(BJ) single points of a neutral and its cation, with the neutral's Hartree–Fock orbitals and G0W0 levels, in PySCF (2 atoms): 19 s on 4 vCPUs (AMD EPYC)."]}